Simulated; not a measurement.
{"formula": "InP", "crystal": "InP", "space_group": "F-43m", "property": "how much a point defect lowers the lattice thermal conductivity", "of": {"defect": "Ru on In's site", "site": "4a (0, 0, 0)", "charge": 1, "unpaired_electrons": 0, "guest's_distance_from_that_site_in_r²SCAN_Å": 0.01, "masses_amu": {"Ru": 101.1, "In": 114.8}, "1e20_per_cm3_as_percent_of_the_atoms": 0.26}, "series": ["Defects on In's site in InP, at a charge of +1, as scatterers of heat", "Ru on In's site in InP, at each charge, as a scatterer of heat", "Ru on In's site in different crystals, at a charge of +1, as a scatterer of heat"], "method": {"programs": "VASP 6.6.1 for the forces, phono3py 4.13 for three-phonon scattering and the Boltzmann equation, FourPhonon 1.3 for four-phonon scattering, and our own scripts for the sum over the three lowest branches, isotope scattering (by Tamura's formula), relaxations, force constants and T-matrix", "steps": ["The defect's spin and starting structure were taken from a separate search of ours in VASP, among several structures. By that search's energies in r²SCAN+rVV10, set against HSE06's band edges, this is its stable charge for Fermi levels from 0 to 0.89 eV above the valence-band top, in a gap of 1.42 eV.", "It was relaxed in r²SCAN in supercells of 64 and 216 sites, and from r²SCAN's structure in HSE06 and in PBEsol in 64, each at that method's own lattice constants, in a uniform background charge. Since one k-point can distort a defect in the small supercell, r²SCAN relaxed it there with 4 symmetric ones, and the force that one alone then leaves was taken out of the other two methods' relaxations. Its distances and stretching constants are given for the large supercell in r²SCAN, and for the small one in the other two.", "In each of those, force constants were calculated for the guest and its first neighbours, and for any far-moved or spin-bearing atoms and their neighbours, by moves of ±0.02 Å, with symmetry used for equivalent atoms. In r²SCAN's small supercell that was done for the nearest 17 atoms, out to about the second neighbours, and every method takes the outer ones' part from there. HSE06 and PBEsol take the change from the small supercell to the large one from r²SCAN. Further out, to about 12 Å, the change in the force constants comes from the defect's strain and the pure crystal's third-order constants.", "Each phonon's rate of scattering is the T-matrix's, which holds to all orders for one defect in an endless crystal (after Mingo and others, 2010). It's averaged over the defect's orientations, multiplied by the concentration, and added to the phonon's other rates. A rate that is given for a frequency is a weighted mean over the phonons within about 12% of it, each scaled to it as the fourth power (or within about 20% and as the square, for the pure crystal's). So near a sharp resonance it can be far from the rate at that very frequency. Mass and bonds interfere, so their separate parts don't add up to the whole. A resonance here is a frequency at which one scattering channel's phase shift rises through an odd multiple of π/2, where that channel scatters as strongly as it can. It may be sharp or very broad, and is counted only if the shift goes on by at least 0.1π before it falls back. The shifts are found with the crystal's spectrum smoothed over about 0.2% of its highest frequency, so a resonance that needs a sharper feature of that spectrum, such as a flat band's edge, isn't counted. In 200 tests on coarser grids of frequencies and wavevectors, 96% gave the same result within 3%. In the others the lowest resonance moved by up to 60%, or was found on only one grid.", "The pure crystal was relaxed in each method, at 0 K and with no thermal expansion. HSE06's was relaxed in r²SCAN with the hybrid's change in the forces and stress added, as found in a supercell of 64 atoms.", "Its harmonic force constants come from moving each atom by ±0.02 Å, in r²SCAN in a supercell of 216 atoms. HSE06's and PBEsol's are those, plus the method's own difference from r²SCAN in 64 atoms. Each supercell has one k-point, away from Γ, and a cutoff of 420 eV. The host's In has its d shell in the PAW core. The dipoles' long-range part has VASP's Born charges in PBEsol, and the electronic permittivity in r²SCAN from our DFT code. It's multiplied by 1.01 in HSE06 and 0.87 in PBEsol, as fitted to their distant force constants.", "Its third- and fourth-order constants were fitted to the forces in small, randomly shaken supercells, in r²SCAN and in PBEsol. HSE06 has no fit of its own. It takes r²SCAN's, with the third order multiplied by 1.04, the ratio of the two methods' cubic forces in one shaken supercell.", "The conductivity is the lattice's alone, with three-phonon, four-phonon and natural isotope scattering, and is a mean over directions unless one is named. Relaxation times were summed over a mesh of 29,791 wavevectors, except in the three lowest branches, which our own script summed over 6,000 distinct ones that crowd towards Γ. There the three- and four-phonon rates are interpolated, with the three-phonon ones near Γ calculated on meshes two and four times as fine. For longer waves than were calculated, both are taken to fall as the square of the frequency. What the full solution of the Boltzmann equation adds to the relaxation times' result was taken from a mesh of 9,261 wavevectors, and the tunnelling between branches was added."], "known_error": "This method missed our pass mark against measurements at 300 K. For 11 impurities that give few free carriers, r²SCAN's added thermal resistivity is typically off by a factor of 1.6, either way, where the mark was 1.5. The worst three are off by 2.5 to 3, and the conductivity itself typically by 22%. Of 21 pairs of their samples that differ clearly, 15 are in the right order. A twelfth impurity gave no result. It's much worse for dopants that give free carriers. For five in Si, 3C-SiC and GaN, the measured added resistivity is typically four times r²SCAN's, and can be far more, probably because the carriers' own scattering is left out. So these values aren't those of a crystal with that many free carriers. The change in the force constants is cut off beyond the nearest atoms, in every method alike. Against r²SCAN's own forces for a frozen sound wave, on ten dopants, that put the bonds' part of the scattering off by about 10% in the middle of the acoustic band, and by a typical factor of 1.5 (2.7 at worst) at the lowest frequencies tested, either way. Against published calculations of 12 defects, r²SCAN's added resistivity is within 40% for nine. For three shallow dopants it's about two to four times smaller than theirs, which we haven't explained."}, "results": {"r²SCAN": {"mean_conductivity_at_300_K_without_free_carriers_W_per_m_K": {"pure": 63.4, "1e17 per cm³": 63.3, "1e18 per cm³": 62.5, "1e19 per cm³": 55.7, "1e20 per cm³": 34.2, "1e21 per cm³": 16.3}, "defects_per_cm3_that_lower_it_by": {"a tenth": 7.9e+18, "half": 1.3e+20}, "with_1e20_defects_per_cm3": {"fall_at_300_K_percent": 46, "added_thermal_resistivity_at_300_K_m_K_per_kW": 13, "conductivity_at_300_K_with_part_of_the_scattering_W_per_m_K": {"the change of mass alone": 60.1, "the change of the bonds alone": 35.1}, "other_conductivities_W_per_m_K": {"at 200 K": {"pure": 114, "with_defects": 49.7}, "at 400 K": {"pure": 41.8, "with_defects": 26.1}, "at 600 K": {"pure": 23.1, "with_defects": 17.1}, "with boundaries that limit free paths to 20 nm, at 300 K": {"pure": 5.05, "with_defects": 3.9}, "with boundaries that limit free paths to 100 nm, at 300 K": {"pure": 14.2, "with_defects": 8.89}, "with boundaries that limit free paths to 1000 nm, at 300 K": {"pure": 36.9, "with_defects": 19.6}}, "below_which_half_of_the_heat_is_carried_by_relaxation_times_at_300_K": {"frequency_THz": {"pure": 1.5}, "free_path_nm": {"pure": 620}}, "mean_scattering_rates_of_phonons_at_300_K_per_ns": {"0.5 THz": {"by_the_defects": 0.015, "by_their_mass_alone": 0.00075, "by_their_bonds_alone": 0.013, "in_the_pure_crystal": 1.2}, "1 THz": {"by_the_defects": 0.49, "by_their_mass_alone": 0.017, "by_their_bonds_alone": 0.42, "in_the_pure_crystal": 5.0}, "1.5 THz": {"by_the_defects": 8.4, "by_their_mass_alone": 0.18, "by_their_bonds_alone": 7.9, "in_the_pure_crystal": 5.9}, "2 THz": {"by_the_defects": 37, "by_their_mass_alone": 1.5, "by_their_bonds_alone": 37, "in_the_pure_crystal": 20}}}, "lowest_resonance": {"frequency_THz": 2.4}, "the_guest's_neighbours": [{"to": "4 P", "distance_Å": 2.29, "stretching_constant_eV_per_Å2": 8.7}], "In's_neighbours_in_the_pure_crystal": [{"to": "4 P", "distance_Å": 2.58, "stretching_constant_eV_per_Å2": 5.6}], "principal_stiffnesses_against_moving_that_atom_alone_eV_per_Å2": {"Ru": [17.2, 17.2, 17.2], "In in the pure crystal": [9.1, 9.1, 9.1]}}, "HSE06": {"mean_conductivity_at_300_K_without_free_carriers_W_per_m_K": {"pure": 70.2, "1e17 per cm³": 70.1, "1e18 per cm³": 69.2, "1e19 per cm³": 62.2, "1e20 per cm³": 38.6, "1e21 per cm³": 18.1}, "defects_per_cm3_that_lower_it_by": {"a tenth": 8.6e+18, "half": 1.4e+20}, "with_1e20_defects_per_cm3": {"fall_at_300_K_percent": 45, "added_thermal_resistivity_at_300_K_m_K_per_kW": 12, "conductivity_at_300_K_with_part_of_the_scattering_W_per_m_K": {"the change of mass alone": 66.5, "the change of the bonds alone": 39.8}, "other_conductivities_W_per_m_K": {"at 200 K": {"pure": 124, "with_defects": 55.9}, "at 400 K": {"pure": 46.4, "with_defects": 29.3}, "at 600 K": {"pure": 26.5, "with_defects": 19.6}, "with boundaries that limit free paths to 20 nm, at 300 K": {"pure": 5.17, "with_defects": 4.04}, "with boundaries that limit free paths to 100 nm, at 300 K": {"pure": 14.8, "with_defects": 9.47}, "with boundaries that limit free paths to 1000 nm, at 300 K": {"pure": 39.8, "with_defects": 21.6}}, "below_which_half_of_the_heat_is_carried_by_relaxation_times_at_300_K": {"frequency_THz": {"pure": 1.6}, "free_path_nm": {"pure": 690}}, "mean_scattering_rates_of_phonons_at_300_K_per_ns": {"0.5 THz": {"by_the_defects": 0.0097, "by_their_mass_alone": 0.00067, "by_their_bonds_alone": 0.0084, "in_the_pure_crystal": 1.1}, "1 THz": {"by_the_defects": 0.32, "by_their_mass_alone": 0.014, "by_their_bonds_alone": 0.27, "in_the_pure_crystal": 4.9}, "1.5 THz": {"by_the_defects": 5.3, "by_their_mass_alone": 0.14, "by_their_bonds_alone": 4.9, "in_the_pure_crystal": 4.6}, "2 THz": {"by_the_defects": 30, "by_their_mass_alone": 1.2, "by_their_bonds_alone": 29, "in_the_pure_crystal": 17}}}, "lowest_resonance": "none up to 3.5 THz, below which over 90% of the pure crystal's heat is carried", "the_guest's_neighbours": [{"to": "4 P", "distance_Å": 2.29, "stretching_constant_eV_per_Å2": 8.4}], "In's_neighbours_in_the_pure_crystal": [{"to": "4 P", "distance_Å": 2.56, "stretching_constant_eV_per_Å2": 5.8}], "principal_stiffnesses_against_moving_that_atom_alone_eV_per_Å2": {"Ru": [17.2, 17.2, 17.2], "In in the pure crystal": [9.4, 9.4, 9.4]}}, "PBEsol": {"mean_conductivity_at_300_K_without_free_carriers_W_per_m_K": {"pure": 52.4, "1e17 per cm³": 52.4, "1e18 per cm³": 51.6, "1e19 per cm³": 46.1, "1e20 per cm³": 28.9, "1e21 per cm³": 14.4}, "defects_per_cm3_that_lower_it_by": {"a tenth": 7.8e+18, "half": 1.4e+20}, "with_1e20_defects_per_cm3": {"fall_at_300_K_percent": 45, "added_thermal_resistivity_at_300_K_m_K_per_kW": 16, "conductivity_at_300_K_with_part_of_the_scattering_W_per_m_K": {"the change of mass alone": 49.9, "the change of the bonds alone": 29.5}, "other_conductivities_W_per_m_K": {"at 200 K": {"pure": 97.6, "with_defects": 43.1}, "at 400 K": {"pure": 34.2, "with_defects": 21.8}, "at 600 K": {"pure": 18.5, "with_defects": 14.0}, "with boundaries that limit free paths to 20 nm, at 300 K": {"pure": 4.65, "with_defects": 3.57}, "with boundaries that limit free paths to 100 nm, at 300 K": {"pure": 12.4, "with_defects": 7.74}, "with boundaries that limit free paths to 1000 nm, at 300 K": {"pure": 30.6, "with_defects": 16.4}}, "below_which_half_of_the_heat_is_carried_by_relaxation_times_at_300_K": {"frequency_THz": {"pure": 1.4}, "free_path_nm": {"pure": 630}}, "mean_scattering_rates_of_phonons_at_300_K_per_ns": {"0.5 THz": {"by_the_defects": 0.022, "by_their_mass_alone": 0.00088, "by_their_bonds_alone": 0.02, "in_the_pure_crystal": 1.5}, "1 THz": {"by_the_defects": 0.84, "by_their_mass_alone": 0.021, "by_their_bonds_alone": 0.74, "in_the_pure_crystal": 4.5}, "1.5 THz": {"by_the_defects": 15, "by_their_mass_alone": 0.28, "by_their_bonds_alone": 14, "in_the_pure_crystal": 9.6}, "2 THz": {"by_the_defects": 50, "by_their_mass_alone": 1.8, "by_their_bonds_alone": 50, "in_the_pure_crystal": 27}}}, "lowest_resonance": {"frequency_THz": 2.2}, "the_guest's_neighbours": [{"to": "4 P", "distance_Å": 2.27, "stretching_constant_eV_per_Å2": 9.1}], "In's_neighbours_in_the_pure_crystal": [{"to": "4 P", "distance_Å": 2.57, "stretching_constant_eV_per_Å2": 5.6}], "principal_stiffnesses_against_moving_that_atom_alone_eV_per_Å2": {"Ru": [17.8, 17.8, 17.8], "In in the pure crystal": [8.9, 8.9, 8.9]}}}, "agreement": "At 300 K, 1e20 of these defects per cm³ lower the mean conductivity by 46% in r²SCAN, 45% in HSE06 and 45% in PBEsol. So the methods roughly agree on the added resistivity, whose largest value is 1.33 times the smallest. Beside that of the In that it replaces, the guest's mean stiffness is 89% higher in r²SCAN, 84% higher in HSE06 and 100% higher in PBEsol. In every method the change of the bonds alone scatters more than that of mass. The lowest resonance is at 2.4 THz in r²SCAN and 2.2 THz in PBEsol, but HSE06 has none in the range that was searched.", "structure": {"host": {"cell_in_Å": {"r²SCAN": {"a": 5.947}, "HSE06": {"a": 5.922}, "PBEsol": {"a": 5.932}}, "sites_in_r²SCAN": [["In", "4a", 0.0, 0.0, 0.0], ["P", "4c", 0.25, 0.25, 0.25]], "starting_structure": "a measured one from the Crystallography Open Database"}, "the_guest's_place_in_r²SCAN_as_fractions_of_the_cell": [0.001, 0.001, 0.999], "nearby_atoms_in_r²SCAN_in_Å_from_the_guest_with_x_along_a_and_y_in_the_plane_of_a_and_b": [["Ru", 0.0, 0.0, 0.0], ["P", 1.32, 1.32, 1.33], ["P", -1.32, -1.32, 1.32], ["P", -1.33, 1.32, -1.32], ["P", 1.32, -1.33, -1.32], ["In", 2.93, 2.93, -0.01], ["In", 0.01, 2.93, -2.93], ["In", 2.93, 0.01, -2.93], ["In", -2.94, -2.94, -0.02], ["In", -2.94, -0.03, -2.93], ["In", 2.93, -0.03, 2.94], ["In", 0.02, -2.94, 2.94], ["In", 2.93, -2.94, 0.03], ["In", -0.03, -2.94, -2.93], ["In", -2.94, 2.93, 0.03], ["In", -2.94, 0.02, 2.94], ["In", -0.03, 2.93, 2.94]]}, "notes": {"on all the methods": ["These values are for this defect alone, spread at random, with no clusters or precipitates. The higher concentrations may be far more than the crystal can dissolve.", "A charged defect comes with free carriers or with other defects that balance its charge, and their own scattering is left out, as is any heat that carriers conduct. For a shallow dopant, the free carriers can scatter more than the dopant does.", "The charge's pull on the ions is included only within the supercell. In 16 tests in r²SCAN, carrying it on to 11 Å by Coulomb's law typically raised the added resistivity by about 10% (from −4 to +21%), so it's probably a little low here, unless other charges screen that pull. The rates at the lowest frequencies typically rose by half, and at most nearly threefold, while some others fell. In 56 more tests it moved the lowest resonance by over 10% in about a tenth, and at most by a factor of two.", "Spin–orbit coupling is left out.", "In r²SCAN, the added resistivity at 1e20 per cm³ changes by 1.5% without the finest mesh of wavevectors, by relaxation times, and by 14% if the second neighbours' own force constants come from the strain alone.", "In the small supercell, one k-point leaves a force of up to 0.13 eV/Å in r²SCAN on the structure that was relaxed with several. So the defect feels its periodic images strongly there, and the other methods' differences from r²SCAN are less sure.", "The pure crystal's own force constants and scattering rates were calculated once beforehand, in 161 core-hours, which the runs below leave out.", "VASP prints its BRMIX warning once in a charged cell's first, rough run, since that starts from neutral atoms' density. That one is harmless."]}, "run_times": ["r²SCAN relaxation in VASP, 2 runs (64 to 216 atoms): 404 to 771 s each on 32 vCPUs (Intel Xeon).", "r²SCAN relaxation in VASP (64 atoms): 64 s on 16 vCPUs (AMD EPYC).", "r²SCAN force constants in VASP (64 atoms): 817 s on 16 vCPUs (Intel Xeon).", "the change in the force constants, and the supercell's stability, 4 runs: 2 to 4 s each on 4 vCPUs (AMD EPYC, Intel Xeon).", "r²SCAN force constants in VASP, 2 runs (216 atoms): 1,283 to 1,341 s each on 32 vCPUs (AMD EPYC, Intel Xeon).", "the change in the force constants, matched between the supercells, 3 runs: 1 to 2 s each on 4 vCPUs (Intel Xeon).", "the T-matrix, and the Boltzmann equation in phono3py, 3 runs: 287 to 395 s each on 16 vCPUs (AMD EPYC, Intel Xeon).", "the scattering's phase shifts, for any resonances, 3 runs: 70 to 81 s each on 16 vCPUs (AMD EPYC, Intel Xeon).", "HSE06 relaxation in VASP (64 atoms): 781 s on 16 vCPUs (Intel Xeon).", "HSE06 force constants in VASP (64 atoms): 1,394 s on 16 vCPUs (AMD EPYC).", "PBEsol relaxation in VASP (64 atoms): 149 s on 16 vCPUs (AMD EPYC).", "PBEsol force constants in VASP (64 atoms): 236 s on 16 vCPUs (Intel Xeon)."]}